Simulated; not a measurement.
{"formula": "Mg4Au2Ga3", "space_group": "P-1", "property": "plasma frequency and Fermi velocity", "method": {"name": "r²SCAN", "program": "The DFT code and BoltzTraP2 26.3.1", "known_error": "In our tests on 28 metals, its plasma frequencies missed the measured ones by 13% in the median and were mostly too high, most of all in the magnets Fe and FeSn, at 1.7 and 2.6 times the measured."}, "notes": ["BoltzTraP2 interpolated the bands from 5402 irreducible k-points. The sums over the Fermi surface are at 300 K, without spin–orbit coupling. The plasma frequency is Drude's, unscreened. All electrons are taken to have one mean free path λ, which isn't calculated. Correlations that make electrons heavier are left out."], "values": {"plasma_frequency_eV": 5.63, "rms_fermi_velocity_1e5_m_per_s": 9.22, "resistivity_times_mean_free_path_1e-16_ohm_m2": 15.1, "lowest_plasma_frequency_eV": 4.9, "highest_plasma_frequency_eV": 6.25, "resistivity_times_mean_free_path_along_best_axis_1e-16_ohm_m2": 12.7, "resistivity_times_mean_free_path_along_worst_axis_1e-16_ohm_m2": 18.8}, "structure": {"cell": {"a": 4.457, "b": 5.458, "c": 7.469, "alpha": 106.77, "beta": 100.15, "gamma": 93.13}, "sites": [["Mg", "2i", 0.2228, 0.2216, 0.4207], ["Mg", "2i", 0.3947, 0.6501, 0.8534], ["Au", "2i", 0.336, 0.1062, 0.7635], ["Ga", "1a", 0, 0, 0], ["Ga", "2i", 0.1807, 0.6691, 0.3023]], "relaxed_in": "r²SCAN", "starting_structure": "a calculated one from the Alexandria database"}, "ground_state": {"method": "r²SCAN", "program": "dft", "energy_above_hull_meV_per_atom": 82, "magnetic_order": "none"}, "notes_on_the_results": {"notes": ["The plasma frequency is 6.25 eV at 17° from the normal to the bc plane, 5.65 at 4° from [011] and 4.90 at 24° from [110], with a root mean square of 5.63. On their own k-mesh, these sums have 0.27 states per eV and atom at the Fermi level.", "The resistivity times λ is 12.7 × 10⁻¹⁶ Ω m² at 17° from the normal to the bc plane, 15.0 at 4° from [011] and 18.8 at 24° from [110], with a harmonic mean of 15.1."]}, "run_times": {"this_property": ["r²SCAN single point with band energies, 9 runs (9 atoms, 300 k-points): from 12 s (bands at 320 k-points) to 44 s (bands at 1,801 k-points) on 16 vCPUs (AMD EPYC), summing to 3.6 min.", "BoltzTraP2, band interpolation and Boltzmann transport, 3 runs (9 atoms, 6 bands): from 12 s (254 irreducible k-points) to 19 s (1,850 irreducible k-points) on 4 vCPUs (Intel Xeon), summing to 46 s.", "BoltzTraP2, band interpolation and Boltzmann transport (9 atoms, 6 bands, 5,402 irreducible k-points): 64 s on 32 vCPUs (Intel Xeon).", "Together these used 96 vCPU-minutes."]}}